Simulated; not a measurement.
{"step": "Si2Cl6* → 2 SiCl3*", "covered_by": "(EtCp)*, 4 in the cell, or 2.7 a nm²", "abbreviations": {"EtCp": "ethylcyclopentadienyl, C7H9"}, "face": "CoSi₂(111)", "about": "Part of a network of reactions for the thermal atomic layer deposition of CoSi2 on itself. In rev-vdW-DF2 it had the lowest surface energy of 18 endings of 9 low-index faces that aren't polar, each in its smallest cell, at chemical potentials midway between those of the film's equilibria with its two neighbouring solids. In rev-vdW-DF2's tests of this slab with Cl, CO and an adatom, a finer k-mesh than the energies' moved an energy of adsorption by up to 0.02 eV (1.6%), a wider cell (where the site was the same) by 0.01 eV (1.2%), and more held layers by 0.09 eV (7.5%), where the percentages are of those energies' mean size.", "method": "Plane-wave PAW DFT in our DFT code. rev-vdW-DF2 made the structures and vibrations, from starts that learned potentials proposed, and r²SCAN+rVV10, optB88-vdW and RPBE are single points on those structures. optB88-vdW is close kin to rev-vdW-DF2, so their agreement shows little. RPBE has no dispersion, so it binds large fragments too weakly, to the slab and to each other. A star marks what is adsorbed. Energies are electronic, with no zero-point energy unless they say so. PET-MAD ran with D3 dispersion. The slab is Co48Si96, with its lowest 72 atoms held, in a cell of 1.49 nm² by 32.5 Å, with a dipole correction. Its k-mesh is 2×2 shifted for structures and 3×3 shifted for energies, which are extrapolated from a Gaussian smearing of 0.2 eV. Each energy had a search for lower electronic states. rev-vdW-DF2's also tested for a magnet, and the other methods have spin only where it found one. In a bond or a structure the slab's atoms are marked (s) and the layer's (l), and z is from the slab's highest atom under the layer alone. Atoms count as bonded within 1.22 times the sum of their covalent radii plus 0.1 Å, and hollows of different stacking aren't told apart. Wavenumbers are with the slab held still, so by the reduced mass the stretch of a bond to one of its atoms is too low, by up to about half where that atom is much the lighter. The layer is held still too, so the stretch of a heavy atom's bond to one of its light atoms can be several times too low. The layer's copies are spectators, and whatever the equation names is added to them. Every structure has that same count, which stay whole on the slab but are arranged anew, and its energy is taken against the layer alone, as its own search arranged it, which needn't be the lowest way. What is added can squeeze the spectators into the rest of a small cell, which can cost more than on a wide face at this coverage. Only a metal atom that is added, bare or in a complex, may bond to spectators, and not if one of its ligands is their like. Any other bond to one counts as another species, and so as another step. Whether such a layer would form, or last at a process's temperature, isn't tested here. Each reactant and product is at its lowest found, in a cell of its own with the whole layer. But Si2Cl6* was sought by landing the free molecule, so a lower form may lie behind a barrier. A path may pass through such a form, and the values still count from the given one.", "the_layer_alone_in_rev-vdW-DF2": {"copies_by_their_bonds": {"C to 1 Co and 1 Si (×2); C to 1 Si": 4}}, "search": "The learned potential PET-MAD began 36 scans and 80 guesses with the bonds half made, and refined the lowest. DFT tried 1 of its lowest paths, and a lower one may exist. Moves between sites, of the spectators too, are taken to be faster than the step.", "known_errors": ["Against 15 barriers of small molecules on Ru, Rh, Ir and NiAl, derived from measurements (three are those of functionals that match molecular beams, one of them RPBE), the mean absolute error was 0.41 eV (46% of the mean size) in rev-vdW-DF2, 0.50 (55%) in r²SCAN+rVV10, 0.35 (39%) in optB88-vdW and 0.16 (18%) in RPBE. On average rev-vdW-DF2 put the 7 from the gas 0.56 eV (77%) too low, the 5 splittings on the surface 0.29 eV (31%) too low and the 3 recombinations 0.28 eV (22%) too high. In rev-vdW-DF2, 29 differences between them of over 0.2 eV (0.87 on average) were 58% off, and 86% had the right sign. So rev-vdW-DF2 missed our pass mark (0.2 eV and 25%, with differences under 50% off and 85% right in sign). RPBE met it. Trends between faces are barely tested. No measured case had a halogen, a precursor or a large ligand, or was on Mo or a silicide.", "That check is of clean faces. Among spectators only two values were checked, water's binding among O on Ru and CO's barrier to burning among O on Rh (with 0.44 of a layer, against the measured 0.5), and the mean absolute error was 0.18 eV (20% of the mean size) in rev-vdW-DF2, 0.33 (37%) in r²SCAN+rVV10, 0.18 (21%) in optB88-vdW and 0.27 (30%) in RPBE. These are too few for a pass.", "A lower arrangement may exist. A fragment that is no step's reactant has seldom had such a start.", "Of 161 random states and tops on covered faces, a search twice as long from another seed found one lower by over 0.1 eV for 29 (18%), by 1.12 eV at most, and only a higher one for 25. It found one for 1 of the 2 that had none.", "In 14 random cases with no spin in the narrower cells, VASP's r²SCAN+rVV10 gave the saddles' heights over their two ends within 0.008 eV of this program's on average (1.0% of their mean size), and 0.04 eV at worst."], "outcome": "On the lowest proposed path DFT couldn't converge this step's saddle, so the barrier is only an estimate, which may be too high or too low. The top is no stationary point: DFT relaxed it with its reacting coordinates held where PET-MAD's path was highest, and with springs on any other bond within the adsorbate that was about to part. Its distances from the slab were held too, as a first relaxation slid away from that point or was otherwise unsound. ", "in_rev-vdW-DF2": {"apart": {"Si2Cl6*": "it lies clear of the slab"}, "at_the_top": {"bonds_to_the_slab_Å": "none, and the nearest contact is 5.42 Å", "own_bonds_Å": {"Cl1–Si2": 2.08, "Si2–Cl3": 2.09, "Si2–Cl4": 2.11, "Si5–Cl6": 2.09, "Si5–Cl7": 2.12, "Si5–Cl8": 2.08}, "bader_charge_e": -0.45, "bader_charges_e": {"Cl1": -0.71, "Si2": 1.89, "Cl3": -0.71, "Cl4": -0.72, "Si5": 1.93, "Cl6": -0.71, "Cl7": -0.72, "Cl8": -0.7}, "work_function_eV": {"the_layer_alone": 3.59, "with_it": 5.47}, "moment_of_the_cell_μB": 0.41, "wavenumbers_cm-1": "47i 6i 11 19 23 24 29 32 39 45 49 55 153 154 156 157 197 209 356 393 483 491 517 520", "to_the_nearest_spectators_Å": ["Cl7–H(l) 2.86", "Cl6–H(l) 3.17", "Cl7–C(l) 3.29"], "structure_Å": "Cl1 0.00 0.00 8.66; Si2 1.42 0.13 7.15; Cl3 2.87 -1.34 7.53; Cl4 0.45 -0.56 5.40; Si5 3.40 3.87 7.17; Cl6 2.10 5.47 7.50; Cl7 4.40 4.36 5.37; Cl8 4.85 3.92 8.65; H(l) 3.34 2.14 3.90; H(l) 1.96 6.23 4.43; C(l) 5.63 5.26 2.46"}}, "notes": ["Some of the clean face's values are from a cell of another width.", "The clean face's top is no saddle.", "The two faces' tops are bound in unlike ways, so their difference includes a change of path.", "In RPBE the reactant lies above the free molecule at this structure, so barriers and rates from that state mean little there."], "run_times": ["a search for a fragment's layers with the learned potential PET-MAD (272 atoms): 11,290 s on 16 vCPUs (AMD EPYC).", "anneals by molecular dynamics, and relaxations with a learned potential, and not DFT (208 atoms): 55 s on one shared H100.", "relaxations with a learned potential, and not DFT (208 atoms): 2 s on one shared H100.", "rev-vdW-DF2 relaxation of a slab in our DFT code, 4 runs (208 atoms): 308 to 598 s each on 16 vCPUs (AMD EPYC).", "rev-vdW-DF2 single point on a slab in our DFT code, with a search for lower electronic states, 2 runs (208 to 216 atoms): 681 to 1,353 s each on 32 vCPUs (AMD EPYC).", "a search for a fragment's poses with the learned potential PET-MAD (152 atoms): 1,192 s on 16 vCPUs (Intel Xeon).", "a search for a step's saddles with the learned potential PET-MAD, 2 runs (152 to 216 atoms): 6,451 to 7,414 s each on 16 vCPUs (AMD EPYC, Intel Xeon).", "a search for a fragment's poses among spectators with the learned potential PET-MAD (216 atoms): 957 s on 16 vCPUs (Intel Xeon).", "rev-vdW-DF2 search for a saddle and its ends in our DFT code, with the learned potential PET-MAD choosing the steps (216 atoms): 2,291 s on 16 vCPUs (AMD EPYC).", "r²SCAN+rVV10 single point on a slab in our DFT code, with a search for lower electronic states, 2 runs (208 to 216 atoms): 641 to 1,418 s each on 32 vCPUs (AMD EPYC, Intel Xeon).", "optB88-vdW single point on a slab in our DFT code, with a search for lower electronic states, 2 runs (208 to 216 atoms): 120 to 1,055 s each on 32 vCPUs (AMD EPYC, Intel Xeon).", "RPBE single point on a slab in our DFT code, with a search for lower electronic states, 2 runs (208 to 216 atoms): 67 to 1,055 s each on 32 vCPUs (Intel Xeon).", "rev-vdW-DF2 single point on a slab in our DFT code, with a search for lower electronic states (208 atoms): 142 s on 16 vCPUs (Intel Xeon).", "rev-vdW-DF2 relaxation of a held top in our DFT code, with the learned potential PET-MAD choosing the steps (216 atoms): 246 s on 16 vCPUs (AMD EPYC).", "rev-vdW-DF2 force constants of an adsorbate by finite differences in our DFT code, 2 runs (216 atoms): 1,396 to 2,698 s each on 16 vCPUs (Intel Xeon)."]}